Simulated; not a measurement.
{"formula": "KBr", "space_group": "Fm-3m", "property": "the gap and the moments in HISS, a hybrid with two range separations", "method": {"name": "a middle-range hybrid, starting from the crystal as relaxed in r²SCAN+rVV10", "program": "dft", "run_in": "HISS", "in_general": "HISS has exact exchange only at middle range (Lucero et al., 2012). Spin–orbit coupling and zero-point motion are left out. Allowing for those, in our tests it usually beat HSE06 in main-group semiconductors above 1.5 eV (tetrahedral ones mostly within 0.3), copper and silver halides, and wide-gap ionic crystals, though there it stays too narrow. Narrower gaps were too wide, and transition-metal oxides' by up to 3 eV. The DFT code gives the levels and the moments, and our own scripts find the band edges among them.", "caveats": ["The authors of HISS fitted its three parameters partly to the band gaps of a small set of solids, and this crystal may have been among them."]}, "notes": ["The DFT code calculated the crystal as relaxed in r²SCAN+rVV10, with no atom moved, in HISS, which has exact exchange only at middle range, on PBE: at most 36%, where two electrons are 0.8 Å apart, and none where they meet or are far apart."], "values": {"band_gap_by_HISS_in_eV": 6.22, "excess_of_the_least_direct_gap_over_the_band_gap_by_HISS_in_eV": 0}, "structure": {"cell": {"a": 6.54}, "sites": [["K", "4a", 0, 0, 0], ["Br", "4b", 0.5, 0.5, 0.5]], "relaxed_in": "r²SCAN+rVV10", "starting_structure": "a measured one from the Crystallography Open Database"}, "notes_on_the_results": {"notes": ["Band gap (HISS): 6.22 eV, direct, at Γ. r²SCAN+rVV10's own gap is 5.05 eV, and direct."]}, "run_times": {"this_calculation": ["HISS single point (2 atoms, 4×4×4 k-mesh): 2 s on 16 vCPUs (Intel Xeon)."]}}